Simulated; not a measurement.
{"formula": "WPd9Zn2", "space_group": "P4/mmm", "property": "plasma frequency and Fermi velocity", "method": {"name": "r²SCAN", "program": "The DFT code and BoltzTraP2 26.3.1", "known_error": "In our tests on 28 metals, its plasma frequencies missed the measured ones by 13% in the median and were mostly too high, most of all in the magnets Fe and FeSn, at 1.7 and 2.6 times the measured."}, "notes": ["BoltzTraP2 interpolated the bands from 1836 irreducible k-points. The sums over the Fermi surface are at 300 K, without spin–orbit coupling. The plasma frequency is Drude's, unscreened. All electrons are taken to have one mean free path λ, which isn't calculated. Correlations that make electrons heavier are left out."], "values": {"plasma_frequency_eV": 3.24, "rms_fermi_velocity_1e5_m_per_s": 3.13, "resistivity_times_mean_free_path_1e-16_ohm_m2": 17.5, "lowest_plasma_frequency_eV": 2.24, "highest_plasma_frequency_eV": 3.64, "resistivity_times_mean_free_path_along_best_axis_1e-16_ohm_m2": 15.2, "resistivity_times_mean_free_path_along_worst_axis_1e-16_ohm_m2": 25.0}, "structure": {"cell": {"a": 3.879, "c": 11.692}, "sites": [["W", "1a", 0, 0, 0], ["Pd", "1c", 0.5, 0.5, 0], ["Pd", "2e", 0, 0.5, 0.5], ["Pd", "2h", 0.5, 0.5, 0.3303], ["Pd", "4i", 0, 0.5, 0.1618], ["Zn", "2g", 0, 0, 0.3405]], "relaxed_in": "r²SCAN", "starting_structure": "a calculated one from the Alexandria database"}, "ground_state": {"method": "r²SCAN", "program": "dft", "energy_above_hull_meV_per_atom": 35, "magnetic_order": "none"}, "notes_on_the_results": {"notes": ["The plasma frequency is 3.64 eV in the ab plane and 2.24 along c, with a root mean square of 3.24. On their own k-mesh, these sums have 0.60 states per eV and atom at the Fermi level.", "The resistivity times λ is 15.2 × 10⁻¹⁶ Ω m² in the ab plane and 25.0 along c, with a harmonic mean of 17.5."]}, "run_times": {"this_property": ["r²SCAN single point with band energies (12 atoms, 256 k-points, bands at 56 k-points): 19 s on 4 vCPUs (AMD EPYC).", "r²SCAN single point with band energies, 10 runs (12 atoms, 256 k-points): from 10 s (bands at 300 k-points) to 28 s (bands at 612 k-points) on 16 vCPUs (AMD EPYC), summing to 3.3 min.", "BoltzTraP2, band interpolation and Boltzmann transport, 5 runs (12 atoms, 10 bands): from 5 s (56 irreducible k-points) to 24 s (1,836 irreducible k-points) on 4 vCPUs (Intel Xeon), summing to 46 s.", "Together these used 57 vCPU-minutes."]}}